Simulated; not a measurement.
{"series": "H in the O vacancy → the vacancy + H on a nearby anion, in a cell of charge +1, at the vacancy that O223 leaves in a stack of orthorhombic HfO₂(100) on amorphous SiO₂, and in stacks of the same bonding, by the share of Zr among Hf and Zr", "what_changes": "the share of Zr among Hf and Zr", "about": "These values are gathered from the members' own records, and the series may have further members that aren't given here. A pair of members is compared in the methods that have both. The methods disagree on it if two put it in opposite orders, each by more than any stated margin, and it's otherwise too close to tell if one is within that margin. Signs are counted likewise. A percentage is null where the mean size is within the margin. Agreement between methods doesn't show that they're right.", "quantities": [{"quantity": "the barrier from the start, in eV", "methods_and_checks": ["Plane-wave PAW DFT, with waves that fade out about a cutoff of 510 eV and end at 561, the one k-point (¼, ¼, ¼) and 0.01 eV of Gaussian smearing. A learned potential proposed each route, and r²SCAN and HSE06 each relaxed its ends and its elastic band, unless a member's note says otherwise. The other hybrids are single points on HSE06's path, and the other functionals on r²SCAN's. Each member has its own lowest route, so the partner atoms can differ, as well as what the series changes. A route has a start and an end. Each is this route's own local minimum, with the reactants or the products side by side, and their lowest form can lie well under it. Against 10 measured activation energies of H₂'s reaction with dangling bonds and of the H's loss, with zero-point terms, HSE06 was 0.35 eV off on average (16% of their size). That missed our marks, but beat predicting no change between like cases. The others' mean misses were: HISS 0.36 eV (17%), r²SCAN 0.39 eV (18%). At the Si and Ge of a channel, its barriers counted from H₂ in the gas were on average 0.33 eV too low (21%), and its energies to free an H atom 0.48 eV too high (18%). Some of the measured barriers count from H₂ dissolved in the oxide, which could move that first error by 0.1 eV (6%) either way. Those are all in Si, SiGe, SiC or SiO₂, and no other material's, passivant's or step's energy was checked."], "members": [{"member": "0%: a vacancy of O, with orthorhombic HfO₂", "HSE06": 2.2, "HISS": 2.44, "r²SCAN": 2.26}, {"member": "50%: a vacancy of O, with orthorhombic Hf₀.₅Zr₀.₅O₂", "HSE06": 2.15, "HISS": 2.39, "r²SCAN": 2.21}], "agreement": {"margin": 0.05, "all methods": {"on_each_member's_sign": {"agree": 2, "disagree": 0}, "on_each_pair's_order": {"agree": 0, "disagree": 0, "too_close_to_tell": 1}}, "HISS against HSE06": {"on_each_member's_sign": {"agree": 2, "disagree": 0}, "on_each_pair's_order": {"agree": 0, "disagree": 0, "too_close_to_tell": 1}, "mean_difference": 0.24, "mean_absolute_difference_as_percent_of_the_mean_size": 11.0, "mean_absolute_difference_in_changes_between_members_as_percent_of_their_mean_size": 0.0}, "r²SCAN against HSE06": {"on_each_member's_sign": {"agree": 2, "disagree": 0}, "on_each_pair's_order": {"agree": 0, "disagree": 0, "too_close_to_tell": 1}, "mean_difference": 0.06, "mean_absolute_difference_as_percent_of_the_mean_size": 2.8, "mean_absolute_difference_in_changes_between_members_as_percent_of_their_mean_size": 0.0}}}, {"quantity": "the reverse barrier, in eV", "methods_and_checks": ["Plane-wave PAW DFT, with waves that fade out about a cutoff of 510 eV and end at 561, the one k-point (¼, ¼, ¼) and 0.01 eV of Gaussian smearing. A learned potential proposed each route, and r²SCAN and HSE06 each relaxed its ends and its elastic band, unless a member's note says otherwise. The other hybrids are single points on HSE06's path, and the other functionals on r²SCAN's. Each member has its own lowest route, so the partner atoms can differ, as well as what the series changes. A route has a start and an end. Each is this route's own local minimum, with the reactants or the products side by side, and their lowest form can lie well under it. Against 10 measured activation energies of H₂'s reaction with dangling bonds and of the H's loss, with zero-point terms, HSE06 was 0.35 eV off on average (16% of their size). That missed our marks, but beat predicting no change between like cases. The others' mean misses were: HISS 0.36 eV (17%), r²SCAN 0.39 eV (18%). At the Si and Ge of a channel, its barriers counted from H₂ in the gas were on average 0.33 eV too low (21%), and its energies to free an H atom 0.48 eV too high (18%). Some of the measured barriers count from H₂ dissolved in the oxide, which could move that first error by 0.1 eV (6%) either way. Those are all in Si, SiGe, SiC or SiO₂, and no other material's, passivant's or step's energy was checked."], "members": [{"member": "0%: a vacancy of O, with orthorhombic HfO₂", "HSE06": 1.2, "HISS": 1.3, "r²SCAN": 1.16}, {"member": "50%: a vacancy of O, with orthorhombic Hf₀.₅Zr₀.₅O₂", "HSE06": 1.16, "HISS": 1.26, "r²SCAN": 1.12}], "agreement": {"margin": 0.05, "all methods": {"on_each_member's_sign": {"agree": 2, "disagree": 0}, "on_each_pair's_order": {"agree": 0, "disagree": 0, "too_close_to_tell": 1}}, "HISS against HSE06": {"on_each_member's_sign": {"agree": 2, "disagree": 0}, "on_each_pair's_order": {"agree": 0, "disagree": 0, "too_close_to_tell": 1}, "mean_difference": 0.1, "mean_absolute_difference_as_percent_of_the_mean_size": 8.5, "mean_absolute_difference_in_changes_between_members_as_percent_of_their_mean_size": null}, "r²SCAN against HSE06": {"on_each_member's_sign": {"agree": 2, "disagree": 0}, "on_each_pair's_order": {"agree": 0, "disagree": 0, "too_close_to_tell": 1}, "mean_difference": -0.04, "mean_absolute_difference_as_percent_of_the_mean_size": 3.4, "mean_absolute_difference_in_changes_between_members_as_percent_of_their_mean_size": null}}}, {"quantity": "the reaction energy, in eV", "methods_and_checks": ["Plane-wave PAW DFT, with waves that fade out about a cutoff of 510 eV and end at 561, the one k-point (¼, ¼, ¼) and 0.01 eV of Gaussian smearing. A learned potential proposed each route, and r²SCAN and HSE06 each relaxed its ends and its elastic band, unless a member's note says otherwise. The other hybrids are single points on HSE06's path, and the other functionals on r²SCAN's. Each member has its own lowest route, so the partner atoms can differ, as well as what the series changes. A route has a start and an end. Each is this route's own local minimum, with the reactants or the products side by side, and their lowest form can lie well under it. Against 10 measured activation energies of H₂'s reaction with dangling bonds and of the H's loss, with zero-point terms, HSE06 was 0.35 eV off on average (16% of their size). That missed our marks, but beat predicting no change between like cases. The others' mean misses were: HISS 0.36 eV (17%), r²SCAN 0.39 eV (18%). At the Si and Ge of a channel, its barriers counted from H₂ in the gas were on average 0.33 eV too low (21%), and its energies to free an H atom 0.48 eV too high (18%). Some of the measured barriers count from H₂ dissolved in the oxide, which could move that first error by 0.1 eV (6%) either way. Those are all in Si, SiGe, SiC or SiO₂, and no other material's, passivant's or step's energy was checked."], "members": [{"member": "0%: a vacancy of O, with orthorhombic HfO₂", "HSE06": 1.0, "HISS": 1.14, "r²SCAN": 1.11}, {"member": "50%: a vacancy of O, with orthorhombic Hf₀.₅Zr₀.₅O₂", "HSE06": 0.99, "HISS": 1.13, "r²SCAN": 1.09}], "agreement": {"margin": 0.05, "all methods": {"on_each_member's_sign": {"agree": 2, "disagree": 0}, "on_each_pair's_order": {"agree": 0, "disagree": 0, "too_close_to_tell": 1}}, "HISS against HSE06": {"on_each_member's_sign": {"agree": 2, "disagree": 0}, "on_each_pair's_order": {"agree": 0, "disagree": 0, "too_close_to_tell": 1}, "mean_difference": 0.14, "mean_absolute_difference_as_percent_of_the_mean_size": 14.1, "mean_absolute_difference_in_changes_between_members_as_percent_of_their_mean_size": null}, "r²SCAN against HSE06": {"on_each_member's_sign": {"agree": 2, "disagree": 0}, "on_each_pair's_order": {"agree": 0, "disagree": 0, "too_close_to_tell": 1}, "mean_difference": 0.105, "mean_absolute_difference_as_percent_of_the_mean_size": 10.6, "mean_absolute_difference_in_changes_between_members_as_percent_of_their_mean_size": null}}}]}